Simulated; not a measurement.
{"material": "amorphous Fe₆₈B₂₇Al₅", "nominal_atomic_percent": {"Al": 5.0, "B": 27.0, "Fe": 68.0}, "how_its_cells_were_made": "The learned potential PET-OMat-S 1.0 cooled 4 melts of about 100 atoms (starting temperature 2300 to 2500 K) at 64 to 69 K/ps, with its pressure corrected to DFT's, to 45% of their starting temperature, and then to 300 K in a few ps. VASP, in r²SCAN at one k-point, with collinear spin from a ferromagnetic start, then relaxed each glass's atoms and volume at 0 K. So fast a quench leaves more disorder than a real glass has, and the composition may really crystallise or unmix.", "cell": "Number 4 of 4. One cell's values scatter about the glass's.", "atoms_in_the_cell": {"Al": 5, "B": 27, "Fe": 68}, "structure": {"method": "A learned potential's quench, relaxed in r²SCAN by VASP.", "cubic_cell_side_angstrom": 10.046, "positions_angstrom": {"Al": [[5.13, 7.5, 1.59], [6.95, 5.39, 0.85], [7.39, 8.17, 0.14], [3.9, 9.81, 2.42], [4.26, 9.04, 7.49]], "B": [[8.71, 7.87, 7.39], [9.9, 9.89, 5.0], [7.67, 3.77, 2.41], [8.16, 9.63, 2.34], [6.54, 1.66, 0.16], [4.12, 1.66, 6.65], [4.76, 2.58, 5.19], [1.69, 9.25, 2.17], [4.07, 2.82, 8.01], [3.48, 3.33, 9.56], [7.7, 2.85, 6.07], [3.25, 9.99, 9.45], [3.42, 5.77, 6.32], [1.29, 2.29, 6.98], [6.09, 5.07, 7.74], [0.93, 7.86, 9.85], [7.25, 7.36, 6.47], [9.98, 2.04, 1.2], [9.37, 5.19, 7.35], [1.17, 7.2, 4.64], [3.53, 3.2, 1.36], [3.12, 6.3, 1.91], [9.16, 6.56, 2.4], [4.32, 6.78, 4.91], [0.54, 2.79, 2.67], [6.19, 8.75, 5.97], [6.8, 0.13, 9.46]], "Fe": [[0.06, 5.54, 3.97], [2.37, 0.29, 6.45], [6.27, 0.1, 1.54], [5.06, 5.59, 3.07], [1.76, 9.04, 8.33], [9.1, 6.6, 5.83], [4.45, 9.07, 4.89], [5.38, 1.36, 3.48], [9.3, 8.17, 3.89], [1.52, 3.61, 4.36], [7.64, 5.5, 3.5], [4.11, 4.85, 8.04], [0.51, 8.4, 6.31], [5.72, 3.43, 9.34], [6.75, 8.84, 7.95], [1.7, 9.33, 4.19], [9.37, 9.14, 8.84], [9.79, 3.47, 6.39], [7.43, 5.0, 5.99], [1.28, 5.64, 6.27], [4.99, 9.09, 9.86], [8.2, 9.23, 6.01], [8.06, 3.06, 0.38], [0.33, 6.78, 8.19], [0.0, 0.69, 7.03], [7.83, 3.78, 8.06], [6.79, 9.51, 3.94], [5.8, 3.12, 1.7], [2.99, 3.46, 6.2], [2.11, 4.47, 2.24], [10.03, 0.53, 2.86], [10.0, 2.12, 8.97], [5.79, 3.12, 6.89], [4.16, 1.43, 0.58], [2.52, 1.59, 8.47], [7.75, 1.31, 7.85], [3.99, 3.45, 3.44], [1.73, 4.21, 8.26], [2.74, 7.73, 5.98], [9.33, 6.62, 0.36], [2.23, 1.65, 2.42], [7.8, 1.7, 2.58], [1.64, 3.05, 0.44], [1.16, 7.01, 2.37], [8.41, 1.28, 5.03], [2.7, 5.65, 4.25], [6.33, 7.17, 4.56], [3.25, 1.32, 4.59], [9.74, 8.66, 1.43], [3.25, 7.74, 3.36], [0.81, 1.61, 4.88], [4.17, 5.08, 0.68], [5.21, 1.09, 8.46], [2.85, 6.86, 8.33], [2.82, 8.18, 0.69], [8.58, 0.66, 0.51], [6.05, 0.86, 6.02], [1.64, 5.79, 0.24], [1.31, 0.31, 0.38], [5.01, 4.82, 5.38], [9.63, 4.5, 1.83], [6.57, 3.28, 4.25], [5.26, 6.88, 6.78], [7.75, 6.28, 8.29], [5.34, 6.73, 9.13], [9.0, 3.35, 4.1], [9.65, 4.58, 9.34], [7.45, 7.66, 2.47]]}}, "density": {"method": "The volume that VASP's r²SCAN gave after the learned potential's quench.", "known_error": "Against 31 measured amorphous metals it was 3% high on average, and its root-mean-square error in a change was 9%.", "g_per_cm3": 6.92}}